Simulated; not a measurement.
{"formula": "Y2Co3ZnGe4", "space_group": "P-4m2", "property": "plasma frequency and Fermi velocity", "method": {"name": "r²SCAN", "program": "The DFT code and BoltzTraP2 26.3.1", "known_error": "In our tests on 28 metals, its plasma frequencies missed the measured ones by 13% in the median and were mostly too high, most of all in the magnets Fe and FeSn, at 1.7 and 2.6 times the measured."}, "notes": ["BoltzTraP2 interpolated the bands from 1071 irreducible k-points. The sums over the Fermi surface are at 300 K, without spin–orbit coupling. The plasma frequency is Drude's, unscreened. All electrons are taken to have one mean free path λ, which isn't calculated. Correlations that make electrons heavier are left out.", "These are the figures of the magnetic order that is given, and can change much with that order.", "The remaining notes are on the crystal's structure and ground state.", "r²SCAN puts the magnetic metals Cr, Fe and Co too low in energy beside many of their compounds, so one that has been made can seem unstable, most of all where that element is among its competing phases.", "r²SCAN can give a metal moments that are too large, or that the real one lacks, and can choose the wrong order."], "values": {"plasma_frequency_eV": 2.53, "rms_fermi_velocity_1e5_m_per_s": 2.73, "resistivity_times_mean_free_path_1e-16_ohm_m2": 23.5, "lowest_plasma_frequency_eV": 1.5, "highest_plasma_frequency_eV": 2.92, "resistivity_times_mean_free_path_along_best_axis_1e-16_ohm_m2": 18.5, "resistivity_times_mean_free_path_along_worst_axis_1e-16_ohm_m2": 51.7}, "structure": {"cell": {"a": 4.055, "c": 9.878}, "sites": [["Y", "2g", 0, 0.5, 0.2614], ["Co", "1a", 0, 0, 0], ["Co", "2g", 0, 0.5, 0.6186], ["Zn", "1b", 0.5, 0.5, 0], ["Ge", "1c", 0.5, 0.5, 0.5], ["Ge", "1d", 0, 0, 0.5], ["Ge", "2g", 0, 0.5, 0.8506]], "relaxed_in": "r²SCAN", "starting_structure": "a calculated one from the Alexandria database"}, "ground_state": {"method": "r²SCAN", "program": "dft", "energy_above_hull_meV_per_atom": 48, "magnetic_order": "antiferromagnetic"}, "notes_on_the_results": {"notes": ["The plasma frequency is 2.92 eV in the ab plane and 1.50 along c, with a root mean square of 2.53. On their own k-mesh, these sums have 0.54 states per eV and atom at the Fermi level.", "The resistivity times λ is 18.5 × 10⁻¹⁶ Ω m² in the ab plane and 51.7 along c, with a harmonic mean of 23.5."]}, "run_times": {"this_property": ["r²SCAN single point with band energies, 11 runs (20 atoms, 288 k-points, spin-polarised): from 48 s (bands at 32 k-points) to 4.0 min (bands at 320 k-points) on 16 vCPUs, summing to 30 min.", "BoltzTraP2, band interpolation and Boltzmann transport, 5 runs (20 atoms, 18 bands): from 4 s (75 irreducible k-points) to 16 s (1,071 irreducible k-points) on 4 vCPUs (AMD EPYC), summing to 36 s.", "Together these used 7.9 vCPU-hours."]}}